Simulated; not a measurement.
{"formula": "Rh4ZnIn3", "space_group": "P4/mmm", "property": "orbital make-up of the electronic states", "method": {"name": "r²SCAN, with Löwdin's projections of the states", "program": "our DFT code", "known_error": "In our tests on 61 crystals, our DFT code and VASP agreed within 0.05 eV on a centre and 1 point on a share nine times in ten, but another choice of orbitals often changes a share by 10 to 60% of itself, and typically moves a centre by 0.1 eV, or by 0.3 for an early metal's d and 0.7 for a metal's p."}, "notes": ["Our DFT code projects the states on free atoms' orbitals, made orthogonal by Löwdin's method, and our own script averages over energy, so counts and shares are approximate.", "A shell's centre is the mean energy of the middle 80% of its filled states, over all its element's atoms, and its marks are the means around their 10% and 90% points. Its count includes its share of the bonds, so a formally empty shell has one too.", "In our tests against measurement (in arXiv:1505.05245 and arXiv:2007.11150), r²SCAN put the d states of Zn and Cd 1.6 to 3.2 eV too high.", "Energies are from the Fermi level, and states are counted down to −12 eV, or −17 for Zn 3d, In 5s and In 5p. A shell may have gaps between its marks, so its centre is a mean and needn't be a level. Weight in a distant band can pull a mark far out, and the centre too.", "Densities of states are of both spins, and are converged to about 5%, except beside narrow peaks and in dips. Those at the Fermi level are averaged over about 0.1 eV, so beside a steep edge they take in its tail.", "The rest of the states lies in shells that aren't named, such as most elements' outer s, or in no orbital, as between the atoms. Most metals' empty p shells aren't projected on, so their neighbours' counts and shares take in part of that weight.", "These states are calculated without spin–orbit coupling, which would split In 5p."], "values": {"filled_shells": {"Rh 4d": {"electrons_per_atom": 8.6, "centre_eV": -2.41, "lower_mark_eV": -4.5, "upper_mark_eV": -1.0}, "Zn 3d": {"electrons_per_atom": 10.0, "centre_eV": -7.06, "lower_mark_eV": -7.3, "upper_mark_eV": -6.4}, "In 5s": {"electrons_per_atom": 1.0, "centre_eV": -6.97, "lower_mark_eV": -9.2, "upper_mark_eV": -4.2}, "In 5p": {"electrons_per_atom": 2.0, "centre_eV": -4.21, "lower_mark_eV": -7.8, "upper_mark_eV": -1.5}}, "states_at_the_fermi_level_per_eV_per_atom": 0.21, "mean_states_per_eV_per_atom_in_ranges_from_the_fermi_level": {"−1.5 to 0 eV": 0.74, "−0.3 to 0 eV": 0.24, "0 to 0.3 eV": 0.24, "0 to 1.5 eV": 0.4}, "shares_at_the_fermi_level_percent": {"Rh 4d": 69, "In 5p": 20, "In 5s": 2, "Zn 3d": 1, "the rest": 9}, "states_at_the_fermi_level_per_eV_per_atom_of_its_element": {"Rh 4d": 0.29, "Zn 3d": 0.009, "In 5s": 0.01, "In 5p": 0.11}}, "structure": {"cell": {"a": 3.158, "c": 12.552}, "sites": [["Rh", "2g", 0, 0, 0.1139], ["Rh", "2g", 0, 0, 0.3713], ["Zn", "1c", 0.5, 0.5, 0], ["In", "1d", 0.5, 0.5, 0.5], ["In", "2h", 0.5, 0.5, 0.2392]], "relaxed_in": "r²SCAN", "starting_structure": "a calculated one from the Alexandria database"}, "ground_state": {"method": "r²SCAN", "program": "our DFT code", "energy_above_hull_meV_per_atom": 0, "magnetic_order": "none"}, "notes_on_the_results": {"notes": ["Within 1.5 eV of the Fermi level the density of states, per eV and atom and averaged over about 0.1 eV, is highest (1.67) at the lower end of that range. Within 1.5 eV of the Fermi level it is lowest (0.21) at +0.05 eV."]}, "run_times": {"this_property": ["Our DFT code, r²SCAN single point with density of states (8 atoms, 363 k-points, 2,646-point k-mesh for the density of states): 13 s on 16 vCPUs (AMD EPYC)."]}}